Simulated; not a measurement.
{"step": "NH3* → NH2* + H*", "face": "Mo(110)", "about": "Part of a network of reactions for the thermal atomic layer deposition of Mo on itself. The slab was cut from the crystal at rev-vdW-DF2's lattice (a = 3.149 Å), and is 6.7 Å thick, with its lowest 50% of atoms held. In rev-vdW-DF2's tests of this slab with Cl, CO and an adatom, a finer k-mesh than the energies' moved an energy of adsorption by up to 0.03 eV (1.5%), a wider cell (where the site was the same) by 0.02 eV (0.8%), and more held layers by 0.02 eV (0.9%), where the percentages are of those energies' mean size. ", "method": "Plane-wave PAW DFT in our DFT code. rev-vdW-DF2 made the structures and vibrations, from starts that learned potentials proposed, and r²SCAN+rVV10, optB88-vdW and RPBE are single points on those structures. optB88-vdW is close kin to rev-vdW-DF2, so their agreement shows little, and RPBE has no dispersion, so it binds large fragments too weakly. A star marks what is adsorbed. Each fragment is alone in its cell on a clean face, where a film that grows is crowded and rough. Energies are electronic, with no zero-point energy unless they say so. The slab is Mo64, with its lowest 32 atoms held, in a cell of 1.12 nm² by 22.5 Å, with a dipole correction. Its k-mesh is 2×2 shifted for structures and 3×3 for energies, which are extrapolated from a Gaussian smearing of 0.2 eV. Each energy had a search for lower electronic states. rev-vdW-DF2's also tested for a magnet, and the other methods have spin only where it found one. Wavenumbers are with the slab held still, so by the reduced mass the stretch of a bond to one of its atoms is too low, by up to about half where that atom is much the lighter. Reactants and products are each at their lowest found, and apart, from runs that aren't among those timed here. Free molecules and solids were relaxed in rev-vdW-DF2 too, in cells and meshes of their own, and each method has one cutoff for them and the slab. Atoms count as bonded within 1.22 times the sum of their covalent radii plus 0.1 Å, and hollows of different stacking aren't told apart.", "search": "The learned potential PET-MAD began 18 scans and 40 guesses with the bonds half made, and refined the lowest, which it also tried at 24 other places. Another learned potential climbed from 32 copies of the lowest tops. DFT tried 2 of the lowest paths, and a lower one may exist. Moves between sites and conformers are taken to be faster than the step. One calculator jumped between all these structures, which is the likely cause of any warning on its trajectory's energy.", "known_errors": ["Against 15 barriers of small molecules on Ru, Rh, Ir and NiAl, derived from measurements (three are those of functionals that match molecular beams, one of them RPBE), the mean absolute error was 0.41 eV (46% of the mean size) in rev-vdW-DF2, 0.50 (55%) in r²SCAN+rVV10, 0.35 (39%) in optB88-vdW and 0.16 (18%) in RPBE. On average rev-vdW-DF2 put the 7 from the gas 0.56 eV (77%) too low, the 5 splittings on the surface 0.29 eV (31%) too low and the 3 recombinations 0.28 eV (22%) too high. In rev-vdW-DF2, 29 differences between them of over 0.2 eV (0.87 on average) were 58% off, and 86% had the right sign. So rev-vdW-DF2 missed our pass mark (0.2 eV and 25%, with differences under 50% off and 85% right in sign). RPBE met it. Trends between faces are barely tested. No measured case had a halogen, a precursor or a large ligand, or was on Mo or a silicide.", "A random 162 steps were searched again on PET-MAD alone, about three times as hard and from another seed. In rev-vdW-DF2 its top was over 0.1 eV lower (about 14% of a typical barrier) in 24, and that much higher in 11. Only 10 of the lower ones were converged saddles that lead to the products, and those were at most 0.5 eV lower.", "As a test of the program alone, VASP made r²SCAN+rVV10 single points on the same structures for 1099 steps of smaller fragments without spin. Its barriers differed from our DFT code's by a mean 0.004 eV (0.6% of their mean size), and by at most 0.03."], "outcome": "The top is a saddle that was converged on DFT's forces, with a negative curvature along its mode. DFT relaxations from its two sides gave the structures before and after it. Those could stop at 0.05 eV/Å, so either may be a shelf and no true minimum.", "top_above_the_reactants_eV": {"rev-vdW-DF2": 0.76, "r²SCAN+rVV10": 0.78, "optB88-vdW": 0.82, "RPBE": 0.92, "range": "0.16 eV, 20% of their mean size (0.06 eV without RPBE)"}, "top_above_the_free_molecule_eV": {"rev-vdW-DF2": -0.35, "r²SCAN+rVV10": -0.44, "optB88-vdW": -0.3, "RPBE": 0.26, "range": "0.70 eV, 207% of their mean size (0.14 eV without RPBE)", "signs": "differ, but only by RPBE's"}, "reaction_energy_eV": {"rev-vdW-DF2": -0.83, "r²SCAN+rVV10": -0.9, "optB88-vdW": -0.82, "RPBE": -0.65, "range": "0.25 eV, 31% of their mean size (0.08 eV without RPBE)", "signs": "agree"}, "rates": {"about": "By transition-state theory, at kT/h over the highest in free energy of the top and the two sides, with no tunnelling, diffusion or count of equivalent paths. Where two fragments meet, a constant is per site, and is to be multiplied by both coverages. The adsorbate's atoms vibrate harmonically on a rigid slab, with imaginary modes and those under 50 cm⁻¹ raised to that, which understates the entropy of what is loosely bound.", "°C": [200, 300, 400], "forward": {"rev-vdW-DF2_zero_point_change_to_the_top_eV": -0.18, "rev-vdW-DF2_prefactor_over_the_top_at_300_°C_per_s": "1.0e+12", "log10_rate_constant_per_s": {"rev-vdW-DF2": [5.8, 6.9, 7.7], "r²SCAN+rVV10": [5.7, 6.8, 7.6], "optB88-vdW": [5.2, 6.4, 7.3], "RPBE": [4.1, 5.5, 6.5], "range": [1.7, 1.4, 1.2], "range_without_RPBE": [0.6, 0.5, 0.4]}}, "backward": {"rev-vdW-DF2_zero_point_change_to_the_top_eV": -0.03, "rev-vdW-DF2_prefactor_over_the_top_at_300_°C_per_s": "1.4e+13", "log10_rate_constant_per_s": {"rev-vdW-DF2": [-3.5, -0.5, 1.5], "r²SCAN+rVV10": [-4.4, -1.3, 0.9], "optB88-vdW": [-4.0, -0.9, 1.2], "RPBE": [-3.3, -0.4, 1.7], "range": [1.1, 0.9, 0.8], "range_without_RPBE": [0.9, 0.8, 0.6]}}, "from_the_gas": {"about": "Of an ideal gas that is trapped at every collision, and then either leaves or takes this step, on 15 sites a nm².", "collisions_per_site_and_s_at_10_Pa": [20000.0, 18000.0, 16000.0], "log10_chance_per_collision": {"rev-vdW-DF2": [0.0, -0.1, -0.2], "r²SCAN+rVV10": [0.0, 0.0, -0.1], "optB88-vdW": [-0.1, -0.2, -0.4], "RPBE": [-5.0, -4.7, -4.4], "range": [5.0, 4.7, 4.3], "range_without_RPBE": [0.1, 0.2, 0.3]}}}, "in_rev-vdW-DF2": {"apart": {"NH3*": "N to 1 Mo", "H*": "H to 3 Mo", "NH2*": "N to 2 Mo"}, "along_the_path": {"before": {"eV_against_the_top_on_the_structures_mesh": -0.7, "parting_N1–H3_Å": 1.03, "bonded": "N to 1 Mo"}, "top": {"eV_against_the_top_on_the_structures_mesh": 0.0, "parting_N1–H3_Å": 1.33, "bonded": "N to 2 Mo; H to 1 Mo"}, "after": {"eV_against_the_top_on_the_structures_mesh": -1.52, "parting_N1–H3_Å": 2.43, "bonded": "N to 2 Mo; H to 3 Mo"}}, "at_the_top": {"bonds_to_the_slab_Å": {"N1–Mo(s)": [2.24, 2.4], "H3–Mo(s)": [1.93]}, "own_bonds_Å": {"N1–H2": 1.03, "N1–H3": 1.33, "N1–H4": 1.03}, "bader_charge_e": -0.31, "bader_charges_e": {"N1": -1.12, "H2": 0.38, "H3": 0.06, "H4": 0.38}, "work_function_eV": {"clean": 4.84, "with_it": 4.37}, "d_band_centre_of_the_bonded_atoms_when_clean_eV": -0.21, "largest_move_of_a_slab_atom_Å": 0.12, "wavenumbers_cm-1": "1286i 148 227 387 432 547 816 997 1427 1561 3292 3370", "structure_Å": "N1 0.00 0.00 1.90; H2 0.41 0.75 2.48; H3 -1.05 0.77 1.61; H4 -0.19 -0.79 2.53; Mo(s) -1.47 -0.25 0.03; Mo(s) 1.28 -0.37 0.10"}}, "notes": ["No barrier was sought between the gas and its adsorbed state."], "run_times": ["a search for a fragment's poses with the learned potential PET-MAD (68 atoms): 48 s on 16 vCPUs (AMD EPYC).", "a search for a step's saddles with the learned potential PET-MAD (68 atoms): 505 s on 16 vCPUs (AMD EPYC).", "rev-vdW-DF2 search for a saddle and its ends in our DFT code, with the learned potential PET-MAD choosing the steps (68 atoms): 468 s on 16 vCPUs (AMD EPYC).", "rev-vdW-DF2 relaxation of a slab in our DFT code (64 atoms): 29 s on 16 vCPUs (AMD EPYC).", "rev-vdW-DF2 single point on a slab in our DFT code, with a search for lower electronic states, 3 runs (64 to 68 atoms): 19 to 367 s each on 16 vCPUs (AMD EPYC).", "r²SCAN+rVV10 single point on a slab in our DFT code, with a search for lower electronic states, 2 runs (64 to 68 atoms): 123 to 151 s each on 16 vCPUs (AMD EPYC).", "optB88-vdW single point on a slab in our DFT code, with a search for lower electronic states, 2 runs (64 to 68 atoms): 37 to 48 s each on 16 vCPUs (AMD EPYC).", "RPBE single point on a slab in our DFT code, with a search for lower electronic states, 2 runs (64 to 68 atoms): 32 to 37 s each on 16 vCPUs (AMD EPYC).", "searches for saddles and their ends with a learned potential, and not DFT (68 atoms): 15 s on one shared H100.", "rev-vdW-DF2 force constants of an adsorbate by finite differences in our DFT code (68 atoms): 265 s on 16 vCPUs (AMD EPYC)."]}